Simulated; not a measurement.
{"formula": "RbLaHgS3", "space_group": "Cmcm", "property": "effective masses", "method": {"name": "r²SCAN+rVV10 without spin–orbit coupling or phonons, as the bare bands' conductivity masses, averaged over each edge's carriers at 300 K", "program": "The DFT code and BoltzTraP2 26.3.1", "known_error": "In our tests against HSE06 with spin–orbit coupling, r²SCAN's mean masses were 8% off for the electrons of 12 semiconductors and 13% off for the holes of nine, which were mostly too light."}, "notes": ["A carrier's mass is the harmonic mean over directions.", "The distance to the next band is the least at one k-point, among the states within 0.1 eV of the edge.", "Spin–orbit coupling on its heavy atoms can change the masses markedly.", "The remaining notes are on the crystal's structure and ground state.", "The gap in r²SCAN+rVV10 is typically 20 to 30% too narrow, by our tests."], "values": {"electron_mass_mₑ": 0.36, "electron_masses_by_direction_mₑ": {"along a": 0.29, "along c": 0.32, "along b": 0.53}, "electron_density_of_states_mass_mₑ": 0.35, "effective_density_of_conduction_states_at_300_K_per_cm3": 5.3e+18, "conduction_bottom_at": "Γ", "distance_to_the_next_conduction_band_eV": 0.78, "hole_mass_mₑ": 1.8, "hole_masses_by_direction_mₑ": {"along b": 0.99, "along a": 2.8, "along c": 3.2}, "hole_density_of_states_mass_mₑ": 2.7, "effective_density_of_valence_states_at_300_K_per_cm3": 1.1e+20, "valence_top_at": "Γ", "distance_to_the_next_valence_band_eV": 0.0}, "structure": {"cell": {"a": 4.292, "b": 14.435, "c": 11.075}, "sites": [["Rb", "4c", 0, 0.2603, 0.25], ["La", "4a", 0, 0, 0], ["Hg", "4c", 0, 0.5482, 0.25], ["S", "4c", 0, 0.9367, 0.25], ["S", "8f", 0, 0.3701, 0.5532]], "relaxed_in": "r²SCAN+rVV10", "starting_structure": "a calculated one from the Alexandria database"}, "ground_state": {"method": "r²SCAN+rVV10", "program": "dft", "energy_above_hull_meV_per_atom": 16, "magnetic_order": "none"}, "run_times": {"this_property": ["r²SCAN+rVV10 single point with band energies, 6 runs (12 atoms, 24 k-points): from 7 s (bands at 42 k-points) to 22 s (bands at 320 k-points) on 16 vCPUs, summing to 89 s.", "BoltzTraP2, band interpolation and Boltzmann transport (12 atoms, 6 bands, 660 irreducible k-points): 18 s on 4 vCPUs (Intel Xeon).", "Together these used 25 vCPU-minutes."]}}